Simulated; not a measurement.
{"formula": "In2AlVO6", "space_group": "R3", "property": "magnetic ground state among collinear orders", "method": {"name": "r²SCAN+U (U = 1 eV on V)", "program": "dft", "known_error": "On oxides and halides with a U in our tests, it told rightly whether a magnet has a net moment or is an antiferromagnet in 158 of 184, missed measured ordered moments by 0.3 μB on average, and gave an order to 10 of 11 that really have none. Its competing phases and elements may have used any of our builds. Put on one zero, their energies agreed within 0.13 meV per atom in nine of ten, but about one magnetic run in fifty ended in another state."}, "notes": ["The moments are spins alone, and a site's is that within a sphere whose radius is about 0.4 of its atom's shortest bond.", "In our tests on oxides, the gap in r²SCAN with a U missed measured ones by 0.5 eV on average, and was about as often too wide as too narrow."], "caution": "Some of these results are doubtful; see the notes after them.", "values": {"magnetic_order": "antiferromagnetic", "kind_of_order_is_decided_in_this_method": true, "net_moment_μB_per_formula_unit": 0.0, "site_moments_μB": {"V": [1.54, -1.54]}, "list_of_orders": [{"order": "the ground state's order (spins opposed in 2/3 of the V–V pairs at 5.22 Å and 1/3 at 5.47 Å)", "energy_meV_per_magnetic_atom": -0.8}, {"order": "spins opposed in 2/3 of the V–V pairs at 5.22 Å and 2/3 at 5.47 Å", "energy_meV_per_magnetic_atom": -0.7}, {"order": "parallel spins", "energy_meV_per_magnetic_atom": 0}, {"order": "spins opposed in none of the V–V pairs at 5.22 Å and all at 5.47 Å", "energy_meV_per_magnetic_atom": 0.8}]}, "structure": {"cell": {"a": 5.218, "c": 13.693}, "sites": [["In", "3a", 0, 0, 0], ["In", "3a", 0, 0, 0.4993], ["Al", "3a", 0, 0, 0.7159], ["V", "3a", 0, 0, 0.2168], ["O", "9b", 0.0541, 0.7173, 0.7854], ["O", "9b", 0.0639, 0.3574, 0.2897]], "relaxed_in": "r²SCAN+U (U = 1 eV on V)", "starting_structure": "a calculated one from the Alexandria database"}, "ground_state": {"method": "r²SCAN+U", "program": "dft", "energy_above_hull_meV_per_atom": 57}, "notes_on_the_results": {"notes": ["By their coarse meshes of k-points, the list's energies can be several meV off.", "Spins are opposed in 2/3 of the V–V pairs at 5.22 Å and in 1/3 at 5.47 Å. The spins form alternating (101) layers, 4.3 Å apart.", "This is the lowest state found from five collinear starts. The list's distances and energies, per V, are from rougher runs with fewer k-points, on the structure relaxed from parallel spins. With the full k-points, and relaxed only where that promised a gain, this state lies 0.8 meV per V below parallel spins. Relaxing this order promised next to no gain, so its structure is the one to which the parallel start relaxed. The list leaves out the state without moments, which lies at +1975.", "The electrons with a U may settle in several states, and this is the lowest that a search found in this cell."]}}